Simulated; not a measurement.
{"series": "PtF2* → PtF* + F*, on the clean faces of conductors", "what_changes": "the face", "about": "These values are gathered from the members' own records, and the series may have further members that aren't given here. A pair of members is compared in the methods that have both. The methods disagree on it if two put it in opposite orders, each by more than any stated margin, and it's otherwise too close to tell if one is within that margin. Signs are counted likewise. A percentage is null where the mean size is within the margin. Agreement between methods doesn't show that they're right.", "quantities": [{"quantity": "the reaction's energy, in eV", "methods_and_checks": ["Plane-wave PAW DFT. rev-vdW-DF2 made the structures and vibrations, from starts that learned potentials proposed, and r²SCAN+rVV10, optB88-vdW and RPBE are single points on those structures. optB88-vdW is close kin to rev-vdW-DF2, so their agreement shows little, and RPBE has no dispersion, so it binds large fragments too weakly. A star marks what is adsorbed. Each fragment is alone in its cell on a clean face, where a film that grows is crowded and rough. Energies are electronic, with no zero-point energy unless they say so. Against 9 binding energies of H, O and small molecules on Ru, Rh and Ir, derived from measurements, the mean absolute error was 0.33 eV (29% of the mean size) in rev-vdW-DF2, 0.49 (43%) in r²SCAN+rVV10, 0.33 (29%) in optB88-vdW and 0.29 (25%) in RPBE. In rev-vdW-DF2, all of them were too strong. RPBE's error is mostly that of NH₃ and two alkanes, which it binds too weakly or not at all. In rev-vdW-DF2, 7 differences between them of over 0.2 eV (0.61 on average) were 25% off, and 100% had the right sign. So rev-vdW-DF2 missed our pass mark (0.2 eV and 25%, with differences under 50% off and 85% right in sign). Trends between faces are barely tested. No measured case had a halogen, a precursor or a large ligand, or was on Mo or a compound. In all 26 whole reactions that were checked against tabulated enthalpies (of metal halides, carbonyls and RuO₄), all four methods put the way from the gaseous precursor to the film too far uphill, by a mean 1.6 to 1.9 eV a molecule (47% to 57% of the mean size). Their spread doesn't show this error, and how it's shared among the steps is unknown."], "members": [{"member": "Pt(111)", "rev-vdW-DF2": -0.01, "r²SCAN+rVV10": 0.13, "optB88-vdW": 0.04, "RPBE": -0.24}, {"member": "PtSi(011)", "rev-vdW-DF2": -2.61, "r²SCAN+rVV10": -2.87, "optB88-vdW": -2.52, "RPBE": -2.7}], "agreement": {"margin": 0.05, "all methods but RPBE": {"on_each_member's_sign": {"agree": 1, "disagree": 0, "too_close_to_tell": 1}, "on_each_pair's_order": {"agree": 1, "disagree": 0}}, "all methods": {"on_each_member's_sign": {"agree": 1, "disagree": 1}, "on_each_pair's_order": {"agree": 1, "disagree": 0}}, "r²SCAN+rVV10 against rev-vdW-DF2": {"on_each_member's_sign": {"agree": 1, "disagree": 0, "too_close_to_tell": 1}, "on_each_pair's_order": {"agree": 1, "disagree": 0}, "mean_difference": -0.06, "mean_absolute_difference_as_percent_of_the_mean_size": 15.3, "mean_absolute_difference_in_changes_between_members_as_percent_of_their_mean_size": 15.4}, "optB88-vdW against rev-vdW-DF2": {"on_each_member's_sign": {"agree": 1, "disagree": 0, "too_close_to_tell": 1}, "on_each_pair's_order": {"agree": 1, "disagree": 0}, "mean_difference": 0.07, "mean_absolute_difference_as_percent_of_the_mean_size": 5.3, "mean_absolute_difference_in_changes_between_members_as_percent_of_their_mean_size": 1.5}, "RPBE against rev-vdW-DF2": {"on_each_member's_sign": {"agree": 1, "disagree": 0, "too_close_to_tell": 1}, "on_each_pair's_order": {"agree": 1, "disagree": 0}, "mean_difference": -0.16, "mean_absolute_difference_as_percent_of_the_mean_size": 12.2, "mean_absolute_difference_in_changes_between_members_as_percent_of_their_mean_size": 5.4}}}, {"quantity": "the barrier, as the rise from the reactants to the highest of them, the top and the products, in eV", "methods_and_checks": ["Plane-wave PAW DFT. rev-vdW-DF2 made the structures and vibrations, from starts that learned potentials proposed, and r²SCAN+rVV10, optB88-vdW and RPBE are single points on those structures. optB88-vdW is close kin to rev-vdW-DF2, so their agreement shows little, and RPBE has no dispersion, so it binds large fragments too weakly. A star marks what is adsorbed. Each fragment is alone in its cell on a clean face, where a film that grows is crowded and rough. Energies are electronic, with no zero-point energy unless they say so. Against 15 barriers of small molecules on Ru, Rh, Ir and NiAl, derived from measurements (three are those of functionals that match molecular beams, one of them RPBE), the mean absolute error was 0.41 eV (46% of the mean size) in rev-vdW-DF2, 0.50 (55%) in r²SCAN+rVV10, 0.35 (39%) in optB88-vdW and 0.16 (18%) in RPBE. On average rev-vdW-DF2 put the 7 from the gas 0.56 eV (77%) too low, the 5 splittings on the surface 0.29 eV (31%) too low and the 3 recombinations 0.28 eV (22%) too high. In rev-vdW-DF2, 29 differences between them of over 0.2 eV (0.87 on average) were 58% off, and 86% had the right sign. So rev-vdW-DF2 missed our pass mark (0.2 eV and 25%, with differences under 50% off and 85% right in sign). RPBE met it. Trends between faces are barely tested. No measured case had a halogen, a precursor or a large ligand, or was on Mo or a silicide. In all 26 whole reactions that were checked against tabulated enthalpies (of metal halides, carbonyls and RuO₄), all four methods put the way from the gaseous precursor to the film too far uphill, by a mean 1.6 to 1.9 eV a molecule (47% to 57% of the mean size). Their spread doesn't show this error, and how it's shared among the steps is unknown."]}]}